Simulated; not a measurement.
{"material": "GaN with Y on 33.3% of the cation sites, as a (0001) film at -1% biaxial strain", "wanted": "its permittivity, stiffness and piezoelectric constants", "series": ["GaN with 16 X on cation sites, in a cell of 48 formula units, as a film at -1% strain: the element X changes", "GaN with n Y on cation sites, in a cell of 48 formula units, as a film at -1% strain: the number n changes", "GaN with 16 Y on cation sites, in a cell of 48 formula units, as a film: the strain changes"], "method": "Plane-wave PAW DFT in our DFT code, at 0 K, in a neutral periodic cell of 48 formula units, Ga32Y16N48, with a smooth cutoff centred at 570 eV (510 in HSE06). Structures were searched with the learned potential PET-MAD, and relaxed on the forces of r²SCAN+rVV10. The cations are in one fixed quasi-random arrangement. The film is a bulk cell with no surfaces, whose plane is held at this strain from the same composition's stress-free wurtzite phase (positive is tensile). Its height is free. Values in r²SCAN, PBEsol and LDA are each relaxed again in that functional, on its own lattice. Gaps are between the last filled and the first empty level on four k-points that include Γ, after a search for lower electronic states, and HSE06's are on the r²SCAN+rVV10 structures. Optical permittivities and Born charges are by perturbation theory, on k-points that our DFT code refines. The ions' harmonic response, the stiffness and the Berry phases are by finite differences on a shifted 2×2×2 k-mesh.", "definitions": "Permittivities are relative and at fixed strain, stiffnesses are at fixed field, and piezoelectric constants are the proper ones. All are those of one domain, with no part from moving walls, hopping defects or a change of phase. Axis 3 is c, from a cation to the anion that it bonds along c, and the tensors are averaged about it. d33f = e33/C33 and e31f = e31 − e33·C13/C33 are a clamped film's, kt² = e33²/(e33² + ε₀·ε33·C33), and the sound speed is the longitudinal one at open circuit. Stiffnesses are the slopes of the stress in the strained state, and C13 is that of σ3. The effective polar frequency is that at which one vibration with all the Born charges' strength would give the ions' part of the permittivity. The shifts are means along axis 3, for a field or a strain along it, and linearity is tested only there. Coordinations are Hoppe's effective ones.", "known_errors": ["Mean errors of r²SCAN+rVV10 against measurements at room temperature, with marks that were set beforehand: undoped wurtzites' stiffness, 5% on 15 values (mark 10%); undoped wurtzites' piezoelectric constants, 17% on 6 values (mark 20%); undoped wurtzites' static permittivity, 8% on 5 values (mark 15%); d33 in wurtzite alloys other than AlScN, 57% on 4 values (mark 30%), which misses; their gain in d33, 37% on 6 changes with doping (mark 50%); wurtzites' optical permittivity, 12% on 11 values (mark 10%) and 37% on 5 changes with doping (mark 50%), which misses.", "For GaN alone, the sizes were off by these amounts: static permittivity +0 to +1% (2 values); stiffness −2 to +5% (5 values); optical permittivity +1% (1 value).", "Most alloys' measured values are films' or resonators', and laboratories differ by up to about half, so that error may not all be the method's. Strained films, GaN's piezoelectric constants and hosts other than AlN, GaN and ZnO weren't checked against measurements.", "Against denser k-meshes, in three alloys, the semilocal permittivities, stiffnesses and e33 moved by 0.2% at most, and the shears' e by under 2%.", "In 8 polar cells VASP, along our DFT code's patterns of shifts, differed on average by 12.6% in the ions' part of ε33, 1.2% in e33 and 0.3% in C33.", "In 12 nitride alloys, the standard deviation between two or three quasi-random arrangements was 0 to 8% in e33, 1 to 12% in d33f and 0 to 5% in ε33."], "phases": {"wurtzite": {"static_permittivity_33": {"r²SCAN+rVV10": 14.26, "r²SCAN": 14.36, "PBEsol": 14.99, "LDA": 14.54}, "static_permittivity_11": {"r²SCAN+rVV10": 11.47, "r²SCAN": 11.5, "PBEsol": 12.04, "LDA": 11.75}, "optical_permittivity_33": {"r²SCAN+rVV10": 6.05, "r²SCAN": 6.03, "PBEsol": 6.63, "LDA": 6.52}, "optical_permittivity_11": {"r²SCAN+rVV10": 5.99, "r²SCAN": 5.96, "PBEsol": 6.54, "LDA": 6.45}, "e33_C_per_m2": {"r²SCAN+rVV10": 1.63, "r²SCAN": 1.56, "PBEsol": 1.63, "LDA": 1.71}, "e31_C_per_m2": {"r²SCAN+rVV10": -0.76, "r²SCAN": -0.72, "PBEsol": -0.71, "LDA": -0.77}, "e15_C_per_m2": {"r²SCAN+rVV10": -0.48, "r²SCAN": -0.44, "PBEsol": -0.44, "LDA": -0.48}, "d33f_pm_per_V": {"r²SCAN+rVV10": 7.17, "r²SCAN": 6.88, "PBEsol": 7.61, "LDA": 7.53}, "e31f_C_per_m2": {"r²SCAN+rVV10": -1.64, "r²SCAN": -1.53, "PBEsol": -1.61, "LDA": -1.73}, "thickness_coupling_kt2_percent": {"r²SCAN+rVV10": 8.5, "r²SCAN": 7.8, "PBEsol": 8.6, "LDA": 9.1}, "C33_GPa": {"r²SCAN+rVV10": 228, "r²SCAN": 226, "PBEsol": 215, "LDA": 228}, "C11_GPa": {"r²SCAN+rVV10": 236, "r²SCAN": 237, "PBEsol": 228, "LDA": 239}, "C12_GPa": {"r²SCAN+rVV10": 132, "r²SCAN": 128, "PBEsol": 126, "LDA": 135}, "C13_GPa": {"r²SCAN+rVV10": 123, "r²SCAN": 119, "PBEsol": 118, "LDA": 128}, "C44_GPa": {"r²SCAN+rVV10": 55, "r²SCAN": 56, "PBEsol": 53, "LDA": 55}, "sound_speed_along_c_km_per_s": {"r²SCAN+rVV10": 6.61, "r²SCAN": 6.58, "PBEsol": 6.41, "LDA": 6.53}, "gap_eV": {"r²SCAN+rVV10": 2.29, "r²SCAN": 2.3, "PBEsol": 1.87, "LDA": 2.01, "HSE06": 3.12}, "lattice_constants_A": {"r²SCAN+rVV10": [3.364, 5.356], "r²SCAN": [3.371, 5.371], "PBEsol": [3.363, 5.352], "LDA": [3.333, 5.304]}, "what_explains_them_in_r²SCAN+rVV10": {"c_over_a": 1.592, "mean_u": 0.3849, "least_and_most_buckling_of_a_column_A": [0.36, 0.77], "volume_per_cation_site_A3": 26.24, "density_g_per_cm3": 5.703, "by_element": {"Ga": {"coordination": 4.0, "bond_A": 1.967, "bader_charge_e": 1.62, "born_charge_11_33_e": [2.69, 2.78], "shift_against_N_pm_per_MV_per_cm": 0.3, "shift_against_N_pm_per_percent_of_strain": 0.67}, "Y": {"coordination": 4.0, "bond_A": 2.224, "bader_charge_e": 1.97, "born_charge_11_33_e": [3.22, 3.41], "shift_against_N_pm_per_MV_per_cm": 0.56, "shift_against_N_pm_per_percent_of_strain": 2.54}, "N": {"coordination": 3.6, "bond_A": 2.014, "bader_charge_e": -1.74, "born_charge_11_33_e": [-2.87, -2.99]}}, "mean_stress_in_the_plane_GPa": -2.3, "effective_polar_frequency_11_33_per_cm": [489, 416], "ions'_part_of_the_permittivity_33": {"linear": 8.21, "between fields of ±1 MV/cm": 8.21}, "with_the_ions_clamped": {"e33_C_per_m2": -0.86, "C33_GPa": 344}, "ions'_part_of_e33_C_per_m2": {"linear": 2.49, "between strains of ±0.5%": 2.49}}}}, "changes": {"from": "GaN with Y on 33.3% of the cation sites, as a (0001) film at 0% biaxial strain", "the wurtzite phase's static permittivity along c": {"r²SCAN+rVV10": -0.79, "r²SCAN": -0.81, "PBEsol": -0.87, "LDA": -0.82, "methods_agree_on_the_sign": "yes"}, "the wurtzite phase's e33, in C/m²": {"r²SCAN+rVV10": -0.25, "r²SCAN": -0.25, "PBEsol": -0.28, "LDA": -0.28, "methods_agree_on_the_sign": "yes"}, "the wurtzite phase's d33 with its plane clamped, in pm/V": {"r²SCAN+rVV10": -1.55, "r²SCAN": -1.58, "PBEsol": -1.87, "LDA": -1.75, "methods_agree_on_the_sign": "yes"}, "the wurtzite phase's thickness coupling kt², in %": {"r²SCAN+rVV10": -2.5, "r²SCAN": -2.4, "PBEsol": -2.8, "LDA": -2.8, "methods_agree_on_the_sign": "yes"}, "the wurtzite phase's C33, in GPa": {"r²SCAN+rVV10": 12, "r²SCAN": 12, "PBEsol": 13, "LDA": 14, "methods_agree_on_the_sign": "yes"}}, "r²SCAN+rVV10_structure_of_the_wurtzite_phase": {"cell_A": [[10.091, 0.0, 0.0], [0.0, 11.652, 0.0], [0.0, 0.0, 10.712]], "fractional_positions": {"Ga": "0.9994 0.0149 0.9950; 0.1689 0.2410 0.9986; 0.9980 0.1571 0.2476; 0.9929 0.0111 0.5033; 0.1474 0.2566 0.5016; 0.9926 0.1715 0.7499; 0.1631 0.4129 0.7516; 0.9906 0.6710 0.2634; 0.1553 0.9282 0.2624; 0.9878 0.4944 0.5144; 0.9924 0.6704 0.7431; 0.1574 0.9199 0.7493; 0.3338 0.1695 0.2649; 0.5099 0.4056 0.2608; 0.5161 0.2486 0.4966; 0.3358 0.4952 0.0116; 0.5002 0.7462 0.9952; 0.5194 0.9209 0.2604; 0.5162 0.7490 0.5064; 0.5078 0.9097 0.7422; 0.8307 0.2454 0.9927; 0.6750 0.1583 0.2625; 0.6803 0.9953 0.5030; 0.8329 0.2480 0.5061; 0.6756 0.1618 0.7418; 0.8300 0.4121 0.7470; 0.6531 0.4991 0.9960; 0.8431 0.9209 0.2594; 0.6818 0.5019 0.5075; 0.8297 0.7511 0.5099; 0.6732 0.6689 0.7442; 0.8420 0.9244 0.7433", "Y": "0.1556 0.4055 0.2371; 0.9912 0.4920 0.9741; 0.1395 0.7605 0.0164; 0.1555 0.7554 0.4879; 0.3339 0.9944 0.0147; 0.5051 0.2583 0.0124; 0.3450 0.0020 0.4783; 0.3259 0.1609 0.7360; 0.5108 0.4158 0.7412; 0.3452 0.6731 0.2342; 0.3334 0.4909 0.4861; 0.3323 0.6723 0.7614; 0.6712 0.0013 0.9970; 0.8281 0.4092 0.2522; 0.8192 0.7567 0.9856; 0.6757 0.6708 0.2538", "N": "0.9995 0.0010 0.1847; 0.1672 0.2202 0.1828; 0.9915 0.1695 0.4351; 0.1356 0.4134 0.4425; 0.0003 0.0107 0.6865; 0.1407 0.2587 0.6842; 0.9997 0.1764 0.9357; 0.1853 0.4033 0.9465; 0.9901 0.5226 0.1803; 0.1520 0.7623 0.2317; 0.9725 0.6518 0.4466; 0.1455 0.9389 0.4389; 0.9970 0.4990 0.7055; 0.1477 0.7589 0.7003; 0.9888 0.6677 0.9202; 0.1510 0.9334 0.9319; 0.3415 0.0004 0.2341; 0.5069 0.2397 0.2210; 0.3289 0.1970 0.4499; 0.5318 0.4097 0.4454; 0.3337 0.9743 0.6896; 0.5185 0.2346 0.6775; 0.3295 0.1682 0.9425; 0.4907 0.4320 0.9431; 0.3493 0.4808 0.2041; 0.5173 0.7771 0.1726; 0.3543 0.6776 0.4460; 0.5344 0.9042 0.4396; 0.3164 0.4933 0.6919; 0.5200 0.7515 0.6858; 0.3283 0.6627 0.9830; 0.5017 0.8975 0.9225; 0.6780 0.0014 0.2079; 0.8348 0.2289 0.1788; 0.6759 0.1598 0.4453; 0.8331 0.4102 0.4605; 0.6733 0.9979 0.6889; 0.8330 0.2491 0.6888; 0.6758 0.1733 0.9223; 0.8014 0.4038 0.9324; 0.6497 0.4923 0.1788; 0.8528 0.7665 0.1926; 0.6742 0.6638 0.4587; 0.8416 0.9155 0.4462; 0.6910 0.5121 0.6865; 0.8335 0.7581 0.6950; 0.6442 0.6538 0.9282; 0.8533 0.9336 0.9230"}}, "run_times": ["one phase's search with PET-MAD, and its r²SCAN+rVV10 relaxations in our DFT code (96 atoms): 201 s on 4 vCPUs (AMD EPYC).", "one phase's search with PET-MAD, and its r²SCAN+rVV10 relaxations in our DFT code (96 atoms): 144 s on 8 vCPUs (AMD EPYC).", "one phase's r²SCAN+rVV10 relaxations in our DFT code as a clamped film, with starts and steps from PET-MAD (96 atoms): 1,297 s on 8 vCPUs (Intel Xeon).", "r²SCAN+rVV10 relaxations and responses to fields and strains, for 1 phase, in our DFT code (96 atoms): 7,107 s on 16 vCPUs (Intel Xeon Platinum 8488C).", "the phases relaxed again in r²SCAN, in our DFT code, with steps from PET-MAD (96 atoms): 275 s on 8 vCPUs (Intel Xeon).", "r²SCAN relaxations and responses to fields and strains, for 1 phase, in our DFT code (96 atoms): 3,502 s on 16 vCPUs (Intel Xeon 6975P-C).", "the phases relaxed again in PBEsol, in our DFT code, with steps from PET-MAD (96 atoms): 313 s on 8 vCPUs (Intel Xeon).", "PBEsol relaxations and responses to fields and strains, for 1 phase, in our DFT code (96 atoms): 1,928 s on 16 vCPUs (AMD EPYC).", "the phases relaxed again in LDA, in our DFT code, with steps from PET-MAD (96 atoms): 319 s on 8 vCPUs (Intel Xeon).", "LDA relaxations and responses to fields and strains, for 1 phase, in our DFT code (96 atoms): 3,610 s on 16 vCPUs (Intel Xeon Platinum 8488C).", "HSE06 single points in our DFT code, with a search for lower electronic states (96 atoms): 302 s on 16 vCPUs (AMD EPYC)."]}